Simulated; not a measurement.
{"formula": "La2Pd3AgZn4", "space_group": "P-4m2", "property": "electric field gradients and quadrupole couplings", "method": {"name": "r²SCAN", "program": "our DFT code", "known_error": "In our tests on 74 crystals, 83 quadrupole couplings of various elements lay typically 10% from the measured ones, and within 25% four times in five, though small ones can be far off."}, "notes": ["The gradients are for atoms at rest. Vzz is the tensor's principal value of largest size. A coupling is the size of eQVzz/h, for the isotope's tabulated quadrupole moment Q (Stone, IAEA, INDC(NDS)-0833, 2021). A site's number counts its element's sites in the structure's order."], "caution": "Some of these results are doubtful; see the notes after them.", "structure": {"cell": {"a": 4.269, "c": 10.786}, "sites": [["La", "2g", 0, 0.5, 0.2544], ["Pd", "1a", 0, 0, 0], ["Pd", "2g", 0, 0.5, 0.6319], ["Ag", "1b", 0.5, 0.5, 0], ["Zn", "1c", 0.5, 0.5, 0.5], ["Zn", "1d", 0, 0, 0.5], ["Zn", "2g", 0, 0.5, 0.8668]], "relaxed_in": "r²SCAN", "starting_structure": "a calculated one from the Alexandria database"}, "values": {"sites": {"La": {"Vzz_1e21_V_per_m2": 2.67, "asymmetry": 0.39, "Vzz_axis": "along c", "isotope": "139La", "quadrupole_coupling_size_MHz": 13.3, "highest_NQR_line_MHz": 2.8}, "Pd1": {"Vzz_1e21_V_per_m2": 2.55, "asymmetry": 0.0, "isotope": "105Pd", "quadrupole_coupling_size_MHz": 40.7, "highest_NQR_line_MHz": 12.2}, "Pd2": {"Vzz_1e21_V_per_m2": -6.14, "asymmetry": 0.07, "isotope": "105Pd", "quadrupole_coupling_size_MHz": 97.9, "highest_NQR_line_MHz": 29.4}, "Ag": {"Vzz_1e21_V_per_m2": 3.35, "asymmetry": 0.0}, "Zn1": {"Vzz_1e21_V_per_m2": 0.19, "asymmetry": 0.0, "isotope": "67Zn", "quadrupole_coupling_size_MHz": 0.547, "highest_NQR_line_MHz": 0.164}, "Zn2": {"Vzz_1e21_V_per_m2": -0.28, "asymmetry": 0.0, "isotope": "67Zn", "quadrupole_coupling_size_MHz": 0.821, "highest_NQR_line_MHz": 0.246}, "Zn3": {"Vzz_1e21_V_per_m2": -3.88, "asymmetry": 0.44, "isotope": "67Zn", "quadrupole_coupling_size_MHz": 11.4, "highest_NQR_line_MHz": 3.31}}}, "ground_state": {"method": "r²SCAN", "program": "our DFT code", "energy_above_hull_meV_per_atom": 42, "magnetic_order": "none"}, "notes_on_the_results": {"notes": ["The gradient at Pd1 and Pd2 is what is left of large parts that cancel. In our repeats of gradients over 0.3 × 10²¹ V/m² that passed our other checks, our DFT code's and VASP's sizes differed by over a quarter at 3 of 36 sites of Pd and 12 of 55 of Pt.", "At Pd1, Pd2, Ag, Zn1, Zn2 and Zn3, a coarser mesh of k-points may change the gradient by up to a quarter, or by 0.04 × 10²¹ V/m² where it is small."]}, "run_times": {"this_property": ["Our DFT code, r²SCAN single point with electric field gradients, 2 runs (10 atoms): 15 s (968 k-points) and 43 s (1,960 k-points) on 16 vCPUs."]}}